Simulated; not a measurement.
{"formula": "LuTaO4", "space_group": "C2/c", "property": "band gap", "method": {"name": "HSE06, without phonons or spin–orbit coupling, but for the values that name the coupling", "program": "dft", "known_error": "In our tests on 35 oxides of early transition metals to which it gave over 4 eV, HSE06's gap was always wider than the measured one, mostly an edge of absorption, by 1.0 eV on average."}, "notes": ["The change that spin–orbit coupling makes to the gap is from HSE06 made self-consistent with it.", "Coordinates of k are in the reciprocal axes of the conventional cell."], "values": {"band_gap_eV": 5.75, "gap_type": "indirect", "valence_top_at": "Γ", "conduction_bottom_at": "zone-boundary point k = (0, 1, 0)", "least_direct_gap_eV": 5.9, "least_direct_gap_at": "zone-boundary point k = (0, 1, 0)", "band_gap_with_spin_orbit_eV": 5.74, "least_direct_gap_with_spin_orbit_eV": 5.88}, "structure": {"cell": {"a": 6.919, "b": 10.831, "c": 5.025, "beta": 131.05}, "sites": [["Lu", "4e", 0, 0.1314, 0.25], ["Ta", "4e", 0, 0.6033, 0.25], ["O", "8f", 0.1612, 0.2888, 0.6608], ["O", "8f", 0.246, 0.4684, 0.2173]], "relaxed_in": "r²SCAN", "starting_structure": "a calculated one from the Materials Project"}, "ground_state": {"method": "r²SCAN", "program": "dft", "energy_above_hull_meV_per_atom": 0, "band_gap_eV": 4.62, "band_gap_with_spin_orbit_eV": 4.58, "magnetic_order": "none"}, "run_times": {"this_property": ["HSE06 single point with band energies, 2 runs (12 atoms): 29 s (36 k-points, bands at 1 k-point) and 38 s (45 k-points, bands at 4 k-points) on 16 vCPUs.", "HSE06+SOC single point with band energies (12 atoms, 36 k-points, bands at 1 k-point): 4.0 min on 16 vCPUs (Intel Xeon).", "Together these used 81 vCPU-minutes."]}}